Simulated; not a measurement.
{"formula": "Rb2Tl3InCl6", "space_group": "C2/m", "property": "spin–orbit splittings at the band edges", "method": {"name": "r²SCAN with spin–orbit coupling", "program": "dft", "known_error": "In our tests on 11 semiconductors with no atom heavier than tellurium, r²SCAN's split-off energies were typically 5% under the measured ones (in Carrier and Wei, arXiv:cond-mat/0403409), while its gaps are usually too narrow, and its spin splittings have had only one test against measurement (Sakano et al., arXiv:1205.3005)."}, "notes": ["The bands, and so the gap, were made self-consistent with spin–orbit coupling, with no atom moved.", "The crystal has an inversion, which with time reversal keeps every level twofold, so no band's spins are split.", "Coordinates of k are in the reciprocal axes of the conventional cell.", "The remaining notes are on the crystal's structure and ground state.", "Without spin–orbit coupling, the gap in r²SCAN+rVV10 of a halide of Tl or Pb is typically about 10% too narrow.", "With spin–orbit coupling a gap in r²SCAN+rVV10 is usually too narrow, so it needn't be nearer the real one than the gap without."], "values": {"r²SCAN_gap_without_the_coupling_eV": 2.72, "r²SCAN_gap_with_the_coupling_eV": 2.59, "valence_top_at": "near k = (0.1, 0.5, 0)", "conduction_bottom_at": "zone-boundary point k = (1, 0, 0)", "valence_spin_splitting_meV": 0, "valence_spin_splitting_coefficient_α_eV_Å": 0, "conduction_spin_splitting_meV": 0, "conduction_spin_splitting_coefficient_α_eV_Å": 0}, "structure": {"cell": {"a": 19.768, "b": 4.541, "c": 9.071, "beta": 103.33}, "sites": [["Rb", "4i", 0.3346, 0, 0.1702], ["Tl", "2a", 0, 0, 0], ["Tl", "4i", 0.3329, 0, 0.6671], ["In", "2c", 0, 0, 0.5], ["Cl", "4i", 0.1657, 0, 0.0839], ["Cl", "4i", 0.1644, 0, 0.5775], ["Cl", "4i", 0.498, 0, 0.7475]], "relaxed_in": "r²SCAN+rVV10", "starting_structure": "a calculated one from the Alexandria database"}, "ground_state": {"method": "r²SCAN+rVV10", "program": "dft", "energy_above_hull_meV_per_atom": 56, "magnetic_order": "none"}, "notes_on_the_results": {"notes": ["Without the coupling, neither edge is a threefold level that lies clear of the other bands, so no split-off energy is given."]}, "run_times": {"this_property": ["r²SCAN single point, 2 runs (12 atoms): 11 s (24 k-points) and 26 s (96 k-points) on 4 vCPUs (Intel Xeon).", "r²SCAN single point with band energies, 2 runs (12 atoms, 24 k-points): 5 s (bands at 75 k-points) and 10 s (bands at 59 k-points) on 16 vCPUs.", "r²SCAN single point with band energies (12 atoms, 24 k-points, bands at 15 k-points): 18 s on 4 vCPUs (Intel Xeon).", "r²SCAN+SOC single point with band energies (12 atoms, 24 k-points, with a search for the band edges over many further k-points): 10 s on 16 vCPUs (Intel Xeon).", "Together these used 10 vCPU-minutes."]}}